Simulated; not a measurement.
{"formula": "YWC2", "space_group": "Pnma", "property": "surface energy and work function", "of": {"face": "(1 0 0)", "termination": "C, with C at 0.69 Å and YW at 1.43 Å beneath it as cut"}, "method": {"name": "r²SCAN on a slab", "program": "dft", "known_error": "In our r²SCAN tests, work functions were 0.2 eV too low on average and up to 0.7 (37 faces of 16 crystals), and five elements' mean surface energies within 21% of measurement; compounds' are untested."}, "notes": ["The surface stress is rough: in our test on one face of a metal, it went from 0.8 to 1.9 N/m with the mesh and the thickness.", "The cut isn't flat, but goes round some atoms.", "The cut breaks 27.5 Y–C (2.46 to 2.62 Å), 27.5 Y–W (3.23 to 3.39 Å) and 5.5 W–C (2.12 Å) bonds per nm², for the two new faces together.", "The slab is bare and stoichiometric. A learned potential (PET-OMat) chose its cut and starting positions, from which r²SCAN relaxed it. A reconstruction may have been missed, and no other thickness was tried.", "The values leave out spin–orbit coupling."], "caution": "Some of these results are doubtful; see the notes after them.", "values": {"surface_energy_J_per_m2": 2.43, "work_function_eV": 4.12, "tensile_surface_stress_averaged_over_directions_N_per_m": -4.3, "outer_atoms_move_out_from_slab_middle_A": {"C": -1.72}}, "structure": {"cell": {"a": 5.721, "b": 3.379, "c": 10.775}, "sites": [["Y", "4c", 0.0868, 0.25, 0.1372], ["W", "4c", 0.4026, 0.25, 0.8888], ["C", "4c", 0.1587, 0.25, 0.7529], ["C", "4c", 0.2206, 0.25, 0.4824]], "relaxed_in": "r²SCAN", "starting_structure": "a calculated one from the Materials Project", "slab": {"atoms": 32, "thickness_A": 11.4, "surface_cell": {"a": 3.38, "b": 10.78, "gamma": 90.0}}}, "ground_state": {"method": "r²SCAN", "program": "dft", "energy_above_hull_meV_per_atom": 6, "magnetic_order": "none"}, "notes_on_the_results": {"notes": ["Relaxing forms new C–C bonds of 1.35 Å.", "It moves C atoms by up to 1.8 Å, so the values are of a face that has rearranged, and may no longer end as it was cut."]}, "run_times": {"this_property": ["The learned potential PET-OMat, first guess at the structure, which DFT may not use (16 atoms): 9 s on 4 vCPUs (Intel Xeon).", "The learned potential PET-OMat, screening and relaxations of candidate slabs, 3 runs (at most 112 atoms): from 38 s (1 face) to 3.3 min (14 faces) on 16 vCPUs, summing to 5.7 min.", "r²SCAN relaxation in a fixed cell (48 atoms, 33 k-points, cell with vacuum, 8 steps): 48 s on 16 vCPUs (AMD EPYC).", "r²SCAN single point, 3 runs: from 37 s (16 atoms, 1,120 k-points) to 2.5 min (48 atoms, 80 k-points, cell with vacuum) on 4 vCPUs, summing to 4.0 min.", "r²SCAN relaxation in a fixed cell, 2 runs (cell with vacuum): 17 s (16 atoms, 77 k-points, 6 steps) and 48 s (32 atoms, 44 k-points, 8 steps) on 16 vCPUs (AMD EPYC).", "r²SCAN single point, 3 runs: from 13 s (16 atoms, 160 k-points, cell with vacuum) to 46 s (32 atoms, 96 k-points, cell with vacuum) on 16 vCPUs (AMD EPYC), summing to 78 s.", "Together these used 2.7 vCPU-hours.", "These runs were for 3 cuts of its faces together."]}}